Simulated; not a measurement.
{"formula": "ScHf6N", "space_group": "C2/c", "property": "electric field gradients and quadrupole couplings", "method": {"name": "r²SCAN", "program": "dft", "known_error": "In our tests on 74 crystals, 83 quadrupole couplings of various elements lay typically 10% from the measured ones, and within 25% four times in five, though small ones can be far off."}, "notes": ["The gradients are for atoms at rest. Vzz is the tensor's principal value of largest size. A coupling is the size of eQVzz/h, for the isotope's tabulated quadrupole moment Q (Stone, IAEA, INDC(NDS)-0833, 2021). A site's number counts its element's sites in the structure's order.", "Spin–orbit coupling is left out, which can move the gradients at and beside Hf. In our tests it moved some heavy elements' by next to nothing, and Bi's in Bi₂Se₃ by over half."], "caution": "Some of these results are doubtful; see the notes after them.", "values": {"sites": {"Sc": {"Vzz_1e21_V_per_m2": 1.75, "asymmetry": 0.19, "Vzz_axis": "along a", "isotope": "45Sc", "quadrupole_coupling_size_MHz": 9.33, "highest_NQR_line_MHz": 1.99}, "Hf1": {"Vzz_1e21_V_per_m2": -22.0, "asymmetry": 0.37, "isotope": "177Hf", "quadrupole_coupling_size_MHz": 1792, "highest_NQR_line_MHz": 379}, "Hf2": {"Vzz_1e21_V_per_m2": -23.1, "asymmetry": 0.38, "isotope": "177Hf", "quadrupole_coupling_size_MHz": 1883, "highest_NQR_line_MHz": 397}, "Hf3": {"Vzz_1e21_V_per_m2": -23.5, "asymmetry": 0.65, "isotope": "177Hf", "quadrupole_coupling_size_MHz": 1916, "highest_NQR_line_MHz": 393}, "N": {"Vzz_1e21_V_per_m2": -0.45, "asymmetry": 0.2, "isotope": "14N", "quadrupole_coupling_size_MHz": 0.222, "highest_NQR_line_MHz": 0.178}}}, "structure": {"cell": {"a": 10.715, "b": 5.565, "c": 10.983, "beta": 100.19}, "sites": [["Sc", "4e", 0, 0.0852, 0.25], ["Hf", "8f", 0.0733, 0.4173, 0.8961], ["Hf", "8f", 0.1426, 0.0769, 0.5376], ["Hf", "8f", 0.2135, 0.4168, 0.1745], ["N", "4c", 0.25, 0.25, 0]], "relaxed_in": "r²SCAN", "starting_structure": "a calculated one from the Alexandria database"}, "ground_state": {"method": "r²SCAN", "program": "dft", "energy_above_hull_meV_per_atom": 35, "magnetic_order": "none"}, "notes_on_the_results": {"notes": ["At Hf1, Hf2, Hf3 and N, a coarser mesh of k-points may change the gradient by up to a quarter, or by 0.04 × 10²¹ V/m² where it is small."]}, "run_times": {"this_property": ["r²SCAN single point with electric field gradients, 2 runs (16 atoms): 32 s (300 k-points) and 50 s (588 k-points) on 16 vCPUs (AMD EPYC)."]}}